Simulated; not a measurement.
{"formula": "Y2MnSbO7", "space_group": "Imma", "property": "infrared spectrum", "method": {"name": "r²SCAN+U (U = 1.7 eV on Mn), from the harmonic vibrations at Γ and the Born charges, with those charges from Berry phases, and with the electronic permittivity in HSE06", "program": "dft", "known_error": "In our tests of r²SCAN on 200 measured infrared and Raman lines of 41 crystals, half of the frequencies were within 1.6% and nine in ten within 7%, soft ones worst, but no intensity was compared with a measurement; none of those tests was on a magnet."}, "notes": ["In our tests HSE06's electronic permittivity was 5% below the measured one in MnO, and 7 to 25% below PBEsol+U's in four oxides.", "By symmetry, the optical modes are 6Ag + 3B1g + 6B2g + 6B3g, seen in Raman spectra alone; 13B1u + 11B2u + 11B3u, seen in infrared spectra alone; and 7Au, seen in neither.", "Only a few kinds of bond are examined in naming a mode's motion, so it may also stretch others.", "The lines are at their harmonic, transverse frequencies. Stability away from Γ wasn't calculated. Intensities are areas, averaged over directions and for a mole of the formula as it's written. A relative one has the largest as 100, and is null where symmetry forbids the line. Brackets give the direction of the field that is absorbed. Only the main shares of the kinetic energy are given.", "The values leave out spin–orbit coupling.", "The remaining notes are on the crystal's structure and ground state.", "In our tests on oxides, the gap in r²SCAN with a U missed measured ones by 0.5 eV on average, and was about as often too wide as too narrow.", "r²SCAN+U can choose the wrong magnetic order, or give one to a crystal that really has none."], "caution": "Some of these results are doubtful; see the notes after them.", "values": {"infrared_active_lines": 35, "strongest_line_cm-1": 398, "its_intensity_km_per_mol": 1591, "total_intensity_km_per_mol": 9229, "highest_polar_longitudinal_frequency_cm-1": 756, "lines": [{"frequency_cm-1": 36, "symmetry": "B2u (∥ b)", "relative_intensity": 0, "raman_active": false, "kinetic_energy": "Y 97%"}, {"frequency_cm-1": 82, "symmetry": "B1g", "relative_intensity": null, "raman_active": true, "kinetic_energy": "O 100%"}, {"frequency_cm-1": 89, "symmetry": "Au", "relative_intensity": null, "raman_active": false, "kinetic_energy": "Y 99%"}, {"frequency_cm-1": 100, "symmetry": "B3u (∥ a)", "relative_intensity": 0, "raman_active": false, "kinetic_energy": "Y 99%"}, {"frequency_cm-1": 105, "symmetry": "B1u (∥ c)", "relative_intensity": 7, "raman_active": false, "kinetic_energy": "Y 73%, Sb 18%"}, {"frequency_cm-1": 112, "symmetry": "B2u (∥ b)", "relative_intensity": 8, "raman_active": false, "kinetic_energy": "Y 51%, Sb 36%"}, {"frequency_cm-1": 129, "symmetry": "Au", "relative_intensity": null, "raman_active": false, "kinetic_energy": "Y 59%, Sb 31%"}, {"frequency_cm-1": 136, "symmetry": "B1u (∥ c)", "relative_intensity": 5, "raman_active": false, "kinetic_energy": "Y 52%, Mn 24%"}, {"frequency_cm-1": 150, "symmetry": "B3u (∥ a)", "relative_intensity": 7, "raman_active": false, "kinetic_energy": "Y 46%, Mn 30%, O 16%"}, {"frequency_cm-1": 172, "symmetry": "B2u (∥ b)", "relative_intensity": 0, "raman_active": false, "kinetic_energy": "Sb 62%, Mn 18%, O 16%"}, {"frequency_cm-1": 175, "symmetry": "B1u (∥ c)", "relative_intensity": 0, "raman_active": false, "kinetic_energy": "Y 58%, O 21%, Sb 17%"}, {"frequency_cm-1": 184, "symmetry": "B3u (∥ a)", "relative_intensity": 7, "raman_active": false, "kinetic_energy": "Y 83%"}, {"frequency_cm-1": 186, "symmetry": "B2u (∥ b)", "relative_intensity": 5, "raman_active": false, "kinetic_energy": "Y 85%"}, {"frequency_cm-1": 192, "symmetry": "B1u (∥ c)", "relative_intensity": 16, "raman_active": false, "kinetic_energy": "Y 50%, O 32%, Mn 15%"}, {"frequency_cm-1": 197, "symmetry": "B3g", "relative_intensity": null, "raman_active": true, "kinetic_energy": "O 100%"}, {"frequency_cm-1": 204, "symmetry": "Au", "relative_intensity": null, "raman_active": false, "kinetic_energy": "Sb 39%, Y 28%, Mn 18%"}, {"frequency_cm-1": 205, "symmetry": "B3u (∥ a)", "relative_intensity": 3, "raman_active": false, "kinetic_energy": "Mn 71%, Sb 17%"}, {"frequency_cm-1": 228, "symmetry": "B2u (∥ b)", "relative_intensity": 20, "raman_active": false, "kinetic_energy": "Sb 40%, O 40%"}, {"frequency_cm-1": 233, "symmetry": "B2g", "relative_intensity": null, "raman_active": true, "kinetic_energy": "O 100%"}, {"frequency_cm-1": 233, "symmetry": "Au", "relative_intensity": null, "raman_active": false, "kinetic_energy": "O 49%, Mn 42%"}, {"frequency_cm-1": 245, "symmetry": "B3u (∥ a)", "relative_intensity": 18, "raman_active": false, "kinetic_energy": "Mn 58%, O 30%"}, {"frequency_cm-1": 257, "symmetry": "B1u (∥ c)", "relative_intensity": 9, "raman_active": false, "kinetic_energy": "Sb 55%, O 25%"}, {"frequency_cm-1": 274, "symmetry": "B1u (∥ c)", "relative_intensity": 8, "raman_active": false, "kinetic_energy": "O 58%, Mn 27%"}, {"frequency_cm-1": 283, "symmetry": "B3u (∥ a)", "relative_intensity": 0, "raman_active": false, "kinetic_energy": "O 88%"}, {"frequency_cm-1": 289, "symmetry": "B2g", "relative_intensity": null, "raman_active": true, "kinetic_energy": "O 100%"}, {"frequency_cm-1": 291, "symmetry": "B3g", "relative_intensity": null, "raman_active": true, "kinetic_energy": "O 100%"}, {"frequency_cm-1": 303, "symmetry": "Ag", "relative_intensity": null, "raman_active": true, "kinetic_energy": "O 100%"}, {"frequency_cm-1": 305, "symmetry": "B1g", "relative_intensity": null, "raman_active": true, "kinetic_energy": "O 100%"}, {"frequency_cm-1": 317, "symmetry": "Au", "relative_intensity": null, "raman_active": false, "kinetic_energy": "O 85%"}, {"frequency_cm-1": 325, "symmetry": "B2u (∥ b)", "relative_intensity": 6, "raman_active": false, "kinetic_energy": "O 86%"}, {"frequency_cm-1": 331, "symmetry": "B3u (∥ a)", "relative_intensity": 7, "raman_active": false, "kinetic_energy": "O 94%"}, {"frequency_cm-1": 331, "symmetry": "B1u (∥ c)", "relative_intensity": 5, "raman_active": false, "kinetic_energy": "Y 55%, O 37%"}, {"frequency_cm-1": 344, "symmetry": "Ag", "relative_intensity": null, "raman_active": true, "kinetic_energy": "O 100%"}, {"frequency_cm-1": 349, "symmetry": "B1u (∥ c)", "relative_intensity": 0, "raman_active": false, "kinetic_energy": "Mn 41%, Y 29%, O 23%"}, {"frequency_cm-1": 349, "symmetry": "B2u (∥ b)", "relative_intensity": 85, "raman_active": false, "kinetic_energy": "O 86%"}, {"frequency_cm-1": 373, "symmetry": "B2u (∥ b)", "relative_intensity": 29, "raman_active": false, "kinetic_energy": "O 54%, Mn 31%"}, {"frequency_cm-1": 394, "symmetry": "B1u (∥ c)", "relative_intensity": 78, "raman_active": false, "kinetic_energy": "O 64%, Y 19%"}, {"frequency_cm-1": 398, "symmetry": "B3u (∥ a)", "relative_intensity": 100, "raman_active": false, "kinetic_energy": "O 61%, Sb 19%"}, {"frequency_cm-1": 415, "symmetry": "B3g", "relative_intensity": null, "raman_active": true, "kinetic_energy": "O 100%"}, {"frequency_cm-1": 425, "symmetry": "B2u (∥ b)", "relative_intensity": 0, "raman_active": false, "kinetic_energy": "O 88%"}, {"frequency_cm-1": 427, "symmetry": "Au", "relative_intensity": null, "raman_active": false, "kinetic_energy": "O 49%, Mn 24%, Sb 22%", "motion": "stretches Mn–O"}, {"frequency_cm-1": 429, "symmetry": "B2g", "relative_intensity": null, "raman_active": true, "kinetic_energy": "O 100%"}, {"frequency_cm-1": 434, "symmetry": "Ag", "relative_intensity": null, "raman_active": true, "kinetic_energy": "O 100%"}, {"frequency_cm-1": 437, "symmetry": "B1u (∥ c)", "relative_intensity": 15, "raman_active": false, "kinetic_energy": "O 78%"}, {"frequency_cm-1": 454, "symmetry": "B1u (∥ c)", "relative_intensity": 0, "raman_active": false, "kinetic_energy": "O 53%, Sb 26%, Mn 16%"}, {"frequency_cm-1": 470, "symmetry": "B3u (∥ a)", "relative_intensity": 4, "raman_active": false, "kinetic_energy": "O 86%"}, {"frequency_cm-1": 477, "symmetry": "B1u (∥ c)", "relative_intensity": 1, "raman_active": false, "kinetic_energy": "O 78%"}, {"frequency_cm-1": 491, "symmetry": "B1g", "relative_intensity": null, "raman_active": true, "kinetic_energy": "O 100%", "motion": "stretches Sb–O"}, {"frequency_cm-1": 495, "symmetry": "Ag", "relative_intensity": null, "raman_active": true, "kinetic_energy": "O 100%"}, {"frequency_cm-1": 523, "symmetry": "B3g", "relative_intensity": null, "raman_active": true, "kinetic_energy": "O 100%"}, {"frequency_cm-1": 534, "symmetry": "B3u (∥ a)", "relative_intensity": 50, "raman_active": false, "kinetic_energy": "O 91%", "motion": "stretches Mn–O"}, {"frequency_cm-1": 544, "symmetry": "Ag", "relative_intensity": null, "raman_active": true, "kinetic_energy": "O 100%"}, {"frequency_cm-1": 549, "symmetry": "B2g", "relative_intensity": null, "raman_active": true, "kinetic_energy": "O 100%", "motion": "stretches Mn–O"}, {"frequency_cm-1": 574, "symmetry": "B2g", "relative_intensity": null, "raman_active": true, "kinetic_energy": "O 100%"}, {"frequency_cm-1": 580, "symmetry": "B3g", "relative_intensity": null, "raman_active": true, "kinetic_energy": "O 100%", "motion": "stretches Sb–O"}, {"frequency_cm-1": 625, "symmetry": "B1u (∥ c)", "relative_intensity": 37, "raman_active": false, "kinetic_energy": "O 91%", "motion": "stretches Sb–O"}, {"frequency_cm-1": 646, "symmetry": "B2u (∥ b)", "relative_intensity": 23, "raman_active": false, "kinetic_energy": "O 91%", "motion": "stretches Sb–O"}, {"frequency_cm-1": 667, "symmetry": "B3u (∥ a)", "relative_intensity": 17, "raman_active": false, "kinetic_energy": "O 93%", "motion": "stretches Sb–O"}, {"frequency_cm-1": 696, "symmetry": "B2g", "relative_intensity": null, "raman_active": true, "kinetic_energy": "O 100%", "motion": "stretches Mn–O and Sb–O"}, {"frequency_cm-1": 704, "symmetry": "Au", "relative_intensity": null, "raman_active": false, "kinetic_energy": "O 93%", "motion": "stretches Sb–O"}, {"frequency_cm-1": 734, "symmetry": "B2u (∥ b)", "relative_intensity": 6, "raman_active": false, "kinetic_energy": "O 96%", "motion": "stretches Sb–O"}, {"frequency_cm-1": 737, "symmetry": "Ag", "relative_intensity": null, "raman_active": true, "kinetic_energy": "O 100%", "motion": "stretches Sb–O"}, {"frequency_cm-1": 769, "symmetry": "B3g", "relative_intensity": null, "raman_active": true, "kinetic_energy": "O 100%", "motion": "stretches Sb–O"}]}, "structure": {"cell": {"a": 7.056, "b": 7.406, "c": 10.249}, "sites": [["Y", "4a", 0, 0, 0], ["Y", "4c", 0.25, 0.25, 0.25], ["Mn", "4d", 0.25, 0.25, 0.75], ["Sb", "4b", 0, 0, 0.5], ["O", "4e", 0, 0.25, 0.1228], ["O", "4e", 0, 0.25, 0.4236], ["O", "4e", 0, 0.25, 0.8296], ["O", "16j", 0.207, 0.0325, 0.6255]], "relaxed_in": "r²SCAN+U (U = 1.7 eV on Mn)", "starting_structure": "a calculated one from the Materials Project"}, "ground_state": {"method": "r²SCAN+U", "program": "dft", "energy_above_hull_meV_per_atom": 8, "magnetic_order": "ferromagnetic", "kind_of_order_is_decided_in_this_method": false}, "notes_on_the_results": {"notes": ["The second strongest line, at 349 cm⁻¹, is 85% as strong as the strongest, so a small error could make them change places.", "The Born charges, as means over directions and each element's atoms, are 3.88 for Y, 3.42 for Mn, 4.85 for Sb and −2.29 for O. A line's dipole needn't follow from the mean Born charges, since their principal values run from 2.53 to 4.37 for Mn and from −3.56 to −1.52 for O.", "The remaining notes are on the crystal's structure and ground state.", "The magnetic order is undecided, since the lowest states are too close to rank with confidence.", "The gap depends on the order: in r²SCAN+U and on the same k-points, another state, with opposed spins and no net moment, has a gap that is 0.25 eV wider."]}, "run_times": {"this_property": ["r²SCAN+U finite-difference Γ-point phonons with their ground state (22 atoms, 144 k-points, spin-polarised): 9.9 min on 16 vCPUs (AMD EPYC).", "r²SCAN+U single point with Berry-phase polarisation, 24 runs (22 atoms, 6×6×6 k-mesh, spin-polarised): 22 to 90 s each on 16 vCPUs (AMD EPYC), summing to 21 min.", "HSE06 single point (22 atoms, 3×3×3 k-mesh, spin-polarised): 2.3 min on 16 vCPUs (AMD EPYC).", "HSE06 DFPT permittivity and Born charges with their ground state (22 atoms, 3×3×3 k-mesh, further k-points of its own for the field's response, spin-polarised): 4.6 min on 32 vCPUs (AMD EPYC).", "Together these used 11 vCPU-hours."]}}